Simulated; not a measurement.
{"formula": "CsMnP6O18", "space_group": "P-1", "property": "Bader charges", "method": {"name": "r²SCAN+U (U = 1.7 eV on Mn), with Bader's analysis of the density", "program": "our DFT code", "known_error": "In our tests on over 100 crystals, our DFT code's and VASP's mean charges of an element differed by 0.01 e in the median, and by about 0.3 e at most, in perchlorates, where our DFT code's match a calculation with all the electrons."}, "notes": ["Sites are numbered by element in the order of the structure's list, and are given only where an element's atoms differ by 0.05 e or more.", "A Bader charge is not an oxidation state: in a salt it's usually smaller, and in an alloy it also counts how the atoms share the space.", "Our own script averages the atoms' charges, and gives any maximum of the density on a bond between two like atoms of a non-metal or metalloid to those atoms.", "The remaining notes are on the crystal's structure and ground state.", "In our tests on oxides, the gap in r²SCAN with a U missed measured ones by 0.5 eV on average, and was about as often too wide as too narrow.", "r²SCAN+U can choose the wrong magnetic order, or give one to a crystal that really has none."], "values": {"mean_charges_e": {"Cs": 0.95, "Mn": 2.15, "P": 3.86, "O": -1.46}, "charges_of_unlike_sites_e": {"P1": 3.91, "P2": 3.9, "P3": 3.86, "P4": 3.85, "P5": 3.82, "P6": 3.84, "O1": -1.42, "O2": -1.42, "O3": -1.4, "O4": -1.4, "O5": -1.4, "O6": -1.39, "O7": -1.52, "O8": -1.49, "O9": -1.15, "O10": -1.6, "O11": -1.59, "O12": -1.47, "O13": -1.41, "O14": -1.57, "O15": -1.58, "O16": -1.29, "O17": -1.59, "O18": -1.59}, "mean_basin_volumes_Å3": {"Cs": 38.7, "Mn": 6.5, "P": 3.0, "O": 16.7}}, "structure": {"cell": {"a": 8.757, "b": 10.034, "c": 10.139, "alpha": 95.46, "beta": 102.16, "gamma": 107.3}, "sites": [["Cs", "2i", 0.0274, 0.7815, 0.0243], ["Mn", "2i", 0.0115, 0.7557, 0.4991], ["P", "2i", 0.21, 0.543, 0.4791], ["P", "2i", 0.2164, 0.0564, 0.4748], ["P", "2i", 0.2879, 0.7242, 0.7434], ["P", "2i", 0.2889, 0.2367, 0.7371], ["P", "2i", 0.3619, 0.1862, 0.2643], ["P", "2i", 0.3711, 0.6112, 0.262], ["O", "2i", 0.0707, 0.1079, 0.4273], ["O", "2i", 0.0832, 0.6127, 0.4242], ["O", "2i", 0.1329, 0.2702, 0.6731], ["O", "2i", 0.1475, 0.3837, 0.4431], ["O", "2i", 0.1627, 0.788, 0.6686], ["O", "2i", 0.1718, 0.8974, 0.4417], ["O", "2i", 0.2221, 0.0918, 0.1563], ["O", "2i", 0.268, 0.6852, 0.8748], ["O", "2i", 0.2689, 0.4704, 0.1709], ["O", "2i", 0.2745, 0.5867, 0.6371], ["O", "2i", 0.2925, 0.1048, 0.6331], ["O", "2i", 0.3048, 0.2077, 0.8761], ["O", "2i", 0.3209, 0.7311, 0.2194], ["O", "2i", 0.3612, 0.1235, 0.4103], ["O", "2i", 0.3635, 0.598, 0.4198], ["O", "2i", 0.3893, 0.3411, 0.3038], ["O", "2i", 0.4366, 0.3645, 0.7149], ["O", "2i", 0.4642, 0.8318, 0.7473]], "relaxed_in": "r²SCAN+U (U = 1.7 eV on Mn)", "starting_structure": "a calculated one from the Alexandria database"}, "ground_state": {"method": "r²SCAN+U", "program": "our DFT code", "energy_above_hull_meV_per_atom": 62, "magnetic_order": "ferromagnetic"}, "notes_on_the_results": {"notes": ["The basins leave out 11% of the cell, where the density is under 0.001 electrons per bohr³.", "The remaining notes are on the crystal's structure and ground state.", "The crystal's relaxation began in space group P-1 with 26 atoms in the primitive cell, and didn't keep that symmetry."]}, "run_times": {"this_property": ["Our DFT code, r²SCAN+U single point with Bader charges (104 atoms, 90 k-points, spin-polarised): 24 min on 32 vCPUs (Intel Xeon)."]}}